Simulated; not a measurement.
{"formula": "Tl2ThCl6", "space_group": "P2_1/c", "property": "effective masses", "method": {"name": "r²SCAN+rVV10 without spin–orbit coupling or phonons, as the bare bands' conductivity masses, averaged over each edge's carriers at 300 K", "program": "The DFT code and BoltzTraP2 26.3.1"}, "notes": ["A carrier's mass is the harmonic mean over directions.", "The distance to the next band is the least at one k-point, among the states within 0.1 eV of the edge.", "In reality an actinide's 5f bands are much changed by spin–orbit coupling and by correlation, which are left out, so the figures for any edge that is made of them are only a rough guide.", "Coordinates of k are in the reciprocal axes of the conventional cell.", "The remaining notes are on the crystal's structure and ground state.", "Without spin–orbit coupling, the gap in r²SCAN+rVV10 of a halide of Tl or Pb is typically about 10% too narrow.", "With spin–orbit coupling a gap in r²SCAN+rVV10 is usually too narrow, so it needn't be nearer the real one than the gap without."], "caution": "Some of these results are doubtful; see the notes after them.", "structure": {"cell": {"a": 7.109, "b": 7.843, "c": 12.179, "beta": 123.72}, "sites": [["Tl", "4e", 0.2751, 0.0802, 0.7476], ["Th", "2a", 0, 0, 0], ["Cl", "4e", 0.1657, 0.0204, 0.2581], ["Cl", "4e", 0.2287, 0.7079, 0.0436], ["Cl", "4e", 0.3554, 0.1823, 0.0419]], "relaxed_in": "r²SCAN+rVV10", "starting_structure": "a calculated one from the Alexandria database"}, "values": {"electron_mass_mₑ": 6.5, "electron_masses_by_direction_mₑ": {"at 4° from c": 3.6, "along b": 10, "at 4° from the normal to the bc plane": 12}, "electron_density_of_states_mass_mₑ": 9.6, "effective_density_of_conduction_states_at_300_K_per_cm3": 7.5e+20, "conduction_bottom_at": "zone-boundary point k = (0.5, 0, 0)", "distance_to_the_next_conduction_band_eV": 0.0, "hole_mass_mₑ": 1.9, "hole_masses_by_direction_mₑ": {"at 3° from the normal to the ab plane": 0.92, "at 3° from a": 2.3, "along b": 9.9}, "hole_density_of_states_mass_mₑ": 2.6, "effective_density_of_valence_states_at_300_K_per_cm3": 1.1e+20, "valence_top_at": "Γ", "distance_to_the_next_valence_band_eV": 0.0}, "ground_state": {"method": "r²SCAN+rVV10", "program": "dft", "energy_above_hull_meV_per_atom": 60, "magnetic_order": "none"}, "notes_on_the_results": {"notes": ["The remaining notes are on the crystal's structure and ground state.", "The crystal's relaxation moved far from the starting structure.", "The crystal lies 60 meV per atom above another structure of this formula, one built by analogy with a form of In₂ThBr₆, in space group C2/c."], "on_the_method": {"known_error": "We have no test on bands as narrow as its electrons', whose masses depend strongly on the functional, and whose real carriers often hop as small polarons."}}, "run_times": {"this_property": ["r²SCAN+rVV10 single point with band energies, 5 runs (18 atoms, 24 k-points): from 7 s (bands at 33 k-points) to 79 s (bands at 320 k-points) on 16 vCPUs, summing to 3.7 min.", "BoltzTraP2, band interpolation and Boltzmann transport (18 atoms, 16 bands, 482 irreducible k-points): 8 s on 4 vCPUs (AMD EPYC).", "Together these used 60 vCPU-minutes."]}}